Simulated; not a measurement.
{"film": "amorphous In–Ga oxide (In:Ga = 1:2)", "defect": "an oxygen vacancy", "method": "Plane-wave PAW DFT in VASP 6.6.1, with the potentials In_d, Ga_d_GW, Zn, O and H, at 450 eV, in a periodic amorphous cell of about 72 metal atoms, made self-consistent at the one k-point (¼, ¼, ¼). Each run begins with a rough one in PBEsol, which in a charged cell gives a BRMIX warning, as it starts from neutral atoms. Every run is a single point at a structure that r²SCAN relaxed in our DFT code, in a cell that a learned potential had quenched. A defect's structure is a minimum from a search about one site. It needn't be the lowest there, nor its charge the stable one. The cell has one defect for about 100 O, and a uniform background cancels any charge. Its O are matched to the perfect film's by the least movement, which also names any vacant site, and a distance from the defect is from the nearest of that site and its H. r²SCAN and LAK are meta-GGAs, and HSE06 is a screened hybrid. A quadrupole coupling, as NMR sees it, is C_Q = eQV_zz/h, where V_zz is the largest principal value in size of the electric field gradient at the nucleus, with the atoms at rest and no spin. η is that tensor's asymmetry, from 0 to 1, and near 1 the sign of C_Q means little. Q is 2.85783 for ²H, −25.58 for ¹⁷O, 772 for ¹¹⁵In, 107 for ⁷¹Ga and 122 for ⁶⁷Zn, in mb (Pyykkö, Mol. Phys. 116, 1328, 2018), the last good to 8%. The cores are frozen, so their polarisation is left out. The atoms described are any H, any hydroxyl's O, the nearest metal to any H on metal and, where electrons are trapped, the nearby metal or pair of metals whose spheres gain most s electrons in r²SCAN. Beside an H, those must also match the metals that hold the electrons in our DFT code. If that leaves no O or no metal, the most changed one is added, which is that within 4 Å whose 1s level the defect moves most, up or down. In, Ga and Zn count as bonded to O within 2.65, 2.35 and 2.5 Å, and to H within 2.45, 2.2 and 2.25, and H to O within 1.3.", "film's_making": "The film is modelled by 8 cubic, periodic and stoichiometric cells of 180 atoms, with no surface and no hydrogen of their own. A learned potential cooled each from a melt, at 10 K/ps from 1,900 to 700 K, at no pressure. r²SCAN relaxed the cells to zero pressure, though a cube keeps a shear stress of about 1 GPa, and aged them: it put a vacancy (neutral, and +2) or a proton at each O, or a hydride beside each metal atom, relaxed, undid that and relaxed again, and kept any form that was over 0.04 eV lower with no O–O or metal–metal bond. A wider search can still find lower ones. A sputtered or ALD film isn't made so, and its structure may differ.", "known_errors": "Against PySCF's r²SCAN with all electrons in 11 small molecules, the gradients at In, Ga and Zn were on average 10 to 12% too small with the usual potentials, and 2 to 4% with semicore ones, which free the next s and p shells. With either they were about 4% too small at O, and 3% too large at H. In four cells of amorphous InGaZnO₄, semicore potentials raised In's by 10%, Ga's by 9% and Zn's by 4%. No value here is corrected for that. In five defects' cells with the usual potentials, a cutoff of 600 eV or four k-points moved an element's in r²SCAN by under 1% on average. No larger cell was tried, and no second code has repeated a film.", "lab_check": "Against seven measured couplings of Zn, Ga and O in crystalline oxides and hydroxides, r²SCAN's median miss was 20%, which misses our bar of 15%, LAK's 20% and HSE06's 18%. r²SCAN's were 20 to 26% too small at three Ga, 43% at the one Zn, and up to 17% too large at three O. With semicore potentials, which we tried afterwards, its median miss was 18%. We found none at In or H, or in a film.", "series": "Quadrupole couplings: oxygen vacancies in amorphous In–Ga oxide (In:Ga = 1:2)", "cell": {"name": "cell 7, site 131", "atoms_with_no_defect": "In24 Ga48 O108", "side_Å": 13.11, "film's_density_g/cm³": 5.82}, "charge": "+2", "metals_about_the_vacant_site_in_the_perfect_film": "InGa2", "atoms_within_4_Å_of_the_defect_or_described_below,_by_their_numbers_in_this_cell,_xyz_in_Å": "the vacant site: 0.00 0.00 0.00; O 164: 1.52 -0.25 0.70; Ga 43: 1.15 -0.86 -1.07; In 15: 0.30 1.28 1.58; O 170: -1.56 0.14 1.84; O 140: -0.28 -1.82 -1.78; Ga 63: -2.31 -1.06 0.55; O 133: -1.17 1.40 -1.90; O 166: -1.17 -2.44 0.68; O 107: 1.45 0.45 -2.36; O 111: -1.46 2.48 0.92; O 146: -2.84 -0.64 -1.13; Ga 38: 0.47 2.02 -2.41; In 3: -1.59 -0.45 -2.88; O 127: 2.38 -2.19 -0.97; O 79: 1.77 2.67 1.50; Ga 65: 3.45 -0.15 0.95; O 118: 1.01 3.28 -1.22; Ga 25: -3.03 1.45 1.60; Ga 60: -0.39 -3.08 2.18; O 100: 0.50 0.75 3.73; O 136: 3.69 1.11 -0.42; In 0: -2.42 2.86 -1.11", "about_this_form": ["The film doesn't go back once this defect is undone, so its changes include a lasting rearrangement."], "nuclei": [{"nucleus": "¹⁷O of atom 164", "is": "the most changed O within 4 Å", "neighbours_(and_how_many_O_each_metal_has)": "Ga at 1.91 Å (4 O), Ga at 1.95 Å (4 O), In at 2.15 Å (5 O)", "from_the_defect_Å": 1.7, "in_the_perfect_film": "Ga at 1.82 Å (4 O), Ga at 1.84 Å (4 O), In at 2.52 Å (6 O)", "moved_from_there_Å": 1.32, "in_the_perfect_film_in_r²SCAN": {"C_Q_MHz": -4.59, "η": 0.82}, "C_Q_MHz": {"r²SCAN": 6.09, "LAK": 5.75, "HSE06": 6.31}, "η": {"r²SCAN": 0.6, "LAK": 0.67, "HSE06": 0.56}}, {"nucleus": "⁷¹Ga of atom 25", "is": "the most changed metal within 4 Å", "neighbours": "O at 1.86, 1.91, 1.98, 2.00 and 2.14 Å; nearest metal Ga at 2.81 Å", "from_the_defect_Å": 3.72, "in_the_perfect_film": "O at 1.87, 1.93, 1.93, 1.95 and 2.03 Å; nearest metal Ga at 2.86 Å", "moved_from_there_Å": 0.09, "in_the_perfect_film_in_r²SCAN": {"C_Q_MHz": 11.5, "η": 0.83}, "C_Q_MHz": {"r²SCAN": 13.2, "LAK": 13.4, "HSE06": 13.7}, "η": {"r²SCAN": 0.49, "LAK": 0.47, "HSE06": 0.52}}], "other_atoms_within_4_Å": {"columns": "the atom (and its neighbours), its distance from the defect in Å, C_Q in MHz in the perfect film in r²SCAN, the same here in r²SCAN, LAK and HSE06, and η here in r²SCAN", "rows": ["Ga 43 (4 O) 1.79 -11.5 20.0 19.8 20.5 0.27", "In 15 (5 O, was 6 O) 2.06 -300 -266 -264 -282 0.89", "O 170 (In2Ga2) 2.41 -3.33 2.40 2.37 2.43 0.73", "O 140 (In3Ga) 2.56 -2.42 -3.75 -3.65 -3.82 0.68", "Ga 63 (4 O) 2.60 16.6 32.9 33.0 34.2 0.43", "O 133 (In2Ga) 2.63 5.75 4.51 4.13 4.81 0.39", "O 166 (InGa2) 2.79 5.42 5.48 5.08 5.71 0.67", "O 107 (InGa2) 2.80 4.98 5.44 5.12 5.63 0.60", "O 111 (In2Ga2) 3.02 1.43 -1.57 -1.52 -1.66 0.99", "O 146 (In2Ga) 3.13 5.55 5.22 4.93 5.43 0.54", "Ga 38 (4 O) 3.18 11.8 -7.6 -7.5 -7.8 0.88", "In 3 (6 O) 3.32 252 204 202 214 0.29", "O 127 (InGa2) 3.38 5.52 5.34 4.98 5.57 0.20", "O 79 (In3) 3.54 4.60 4.75 4.36 4.99 0.75", "Ga 65 (4 O) 3.58 -14.8 17.1 17.0 17.7 0.47", "O 118 (InGa2) 3.65 5.40 5.10 4.77 5.31 0.55", "Ga 60 (4 O) 3.79 9.9 10.0 10.0 10.3 0.25", "O 100 (In3Ga) 3.84 2.08 2.83 2.66 2.94 0.68", "O 136 (InGa2) 3.88 6.28 6.44 6.09 6.63 0.14", "In 0 (5 O) 3.91 -132 -149 -149 -158 0.46"]}, "run_times": ["r²SCAN ground state, with core levels and field gradients, in VASP, 2 runs (179 to 180 atoms): 566 to 812 s each on 16 vCPUs (AMD EPYC, Intel Xeon).", "LAK ground state, with core levels and field gradients, in VASP (179 atoms): 946 s on 16 vCPUs (AMD EPYC).", "HSE06 ground state, with core levels and field gradients, in VASP (179 atoms): 4,536 s on 16 vCPUs (AMD EPYC)."]}